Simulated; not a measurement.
{"formula": "BaCuH3", "space_group": "Cmc2_1", "property": "electric field gradients and quadrupole couplings", "method": {"name": "r²SCAN", "program": "dft", "known_error": "In our tests on 74 crystals, 83 quadrupole couplings of various elements lay typically 10% from the measured ones, and within 25% four times in five, though small ones can be far off."}, "notes": ["The gradients are for atoms at rest. Vzz is the tensor's principal value of largest size. A coupling is the size of eQVzz/h, for the isotope's tabulated quadrupole moment Q (Stone, IAEA, INDC(NDS)-0833, 2021). A site's number counts its element's sites in the structure's order.", "Our tests had no ²H.", "The remaining notes are on the crystal's structure and ground state.", "The gap in r²SCAN is typically 20 to 30% too narrow, by our tests."], "caution": "Some of these results are doubtful; see the notes after them.", "structure": {"cell": {"a": 5.19, "b": 11.319, "c": 4.832}, "sites": [["Ba", "4a", 0, 0.1392, 0], ["Cu", "4a", 0, 0.4338, 0.0381], ["H", "4a", 0, 0.4374, 0.3861], ["H", "8b", 0.2457, 0.1466, 0.4922]], "relaxed_in": "r²SCAN", "starting_structure": "a guess, made by putting other elements into another crystal's structure, and relaxing or resizing it with learned potentials"}, "values": {"sites": {"Ba": {"Vzz_1e21_V_per_m2": 9.14, "asymmetry": 0.25, "isotope": "137Ba", "quadrupole_coupling_size_MHz": 52.2, "highest_NQR_line_MHz": 26.4}, "Cu": {"Vzz_1e21_V_per_m2": 2.1, "asymmetry": 0.94, "Vzz_axis": "at 73° to the line to its nearest atom, an H", "isotope": "63Cu", "quadrupole_coupling_size_MHz": 11.2, "highest_NQR_line_MHz": 6.36}, "H1": {"Vzz_1e21_V_per_m2": 0.63, "asymmetry": 0.5, "isotope": "2H", "quadrupole_coupling_size_MHz": 0.043, "highest_NQR_line_MHz": 0.038}, "H2": {"Vzz_1e21_V_per_m2": 0.62, "asymmetry": 0.11, "isotope": "2H", "quadrupole_coupling_size_MHz": 0.043, "highest_NQR_line_MHz": 0.034}}}, "ground_state": {"method": "r²SCAN", "program": "dft", "energy_above_hull_meV_per_atom": 0, "magnetic_order": "none"}, "notes_on_the_results": {"notes": ["By Löwdin's projections, Cu's d orbitals hold 9.73 electrons, and dxy + dx²−y² − (dxz + dyz)/2 − dz² is −0.02, with z along the axis of Vzz. These counts move charge from anions to cations, so they compare only between sites with like neighbours, and to about 0.03 electron. A positive imbalance makes Vzz more positive, but uneven p orbitals, which aren't counted, often outweigh it.", "Where the asymmetry is near 1, Vzz's sign and axis say little."]}, "run_times": {"this_property": ["r²SCAN single point with electric field gradients (10 atoms, 256 k-points): 26 s on 4 vCPUs (Intel Xeon).", "r²SCAN single point (10 atoms, 256 k-points): 30 s on 4 vCPUs (Intel Xeon).", "Together these used 3.7 vCPU-minutes."]}}